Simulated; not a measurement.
{"formula": "LaCo2Zn3", "space_group": "Pmma", "property": "Bader charges", "method": {"name": "r²SCAN, with Bader's analysis of the density", "program": "our DFT code", "known_error": "In our tests on over 100 crystals, our DFT code's and VASP's mean charges of an element differed by 0.01 e in the median, and by about 0.3 e at most, in perchlorates, where our DFT code's match a calculation with all the electrons."}, "notes": ["Sites are numbered by element in the order of the structure's list, and are given only where an element's atoms differ by 0.05 e or more.", "A Bader charge is not an oxidation state: in a salt it's usually smaller, and in an alloy it also counts how the atoms share the space.", "Our own script averages the atoms' charges, and gives any maximum of the density on a bond between two like atoms of a non-metal or metalloid to those atoms.", "Electrons between the atoms, as in an electride, count as an atom's unless the density has a maximum there.", "The remaining notes are on the crystal's structure and ground state.", "r²SCAN puts the magnetic metals Cr, Fe and Co too low in energy beside many of their compounds, so one that has been made can seem unstable, most of all where that element is among its competing phases.", "r²SCAN can give a metal moments that are too large, or that the real one lacks, and can choose the wrong order."], "structure": {"cell": {"a": 8.879, "b": 4.173, "c": 5.365}, "sites": [["La", "2e", 0.25, 0, 0.2494], ["Co", "4i", 0.0997, 0, 0.7602], ["Zn", "2b", 0, 0.5, 0], ["Zn", "2d", 0, 0.5, 0.5], ["Zn", "2f", 0.25, 0.5, 0.7461]], "relaxed_in": "r²SCAN", "starting_structure": "a calculated one from the Alexandria database"}, "values": {"mean_charges_e": {"La": 1.37, "Co": -0.33, "Zn": -0.24}, "charges_of_unlike_sites_e": {"Zn1": -0.21, "Zn2": -0.27, "Zn3": -0.23}, "mean_basin_volumes_Å3": {"La": 21.7, "Co": 15.0, "Zn": 15.9}}, "ground_state": {"method": "r²SCAN", "program": "our DFT code", "energy_above_hull_meV_per_atom": 134, "magnetic_order": "antiferromagnetic"}, "notes_on_the_results": {"notes": ["The remaining notes are on the crystal's structure and ground state.", "The crystal's relaxation began in space group P6/mmm with 6 atoms in the primitive cell, and didn't keep that symmetry."]}, "run_times": {"this_property": ["Our DFT code, r²SCAN single point with Bader charges (24 atoms, 432 k-points, spin-polarised): 3.0 min on 16 vCPUs (AMD EPYC)."]}}